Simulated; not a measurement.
{"formula": "Ra2CuTeO6", "space_group": "C2/m", "property": "relaxed structure and formation energy", "method": {"name": "r²SCAN+U (U = 3 eV on Cu)", "program": "dft", "known_error": "On oxides, oxysalts and halides of mono- and divalent Cu in our tests, each left out of the fit of its elements' energies, it missed measured formation enthalpies by 0.02 eV per atom on average."}, "notes": ["A learned potential took the relaxation's first steps, and DFT finished it. No distortion of lower symmetry was looked for, except any that an order of spins or orbitals brings, so the crystal may be unstable against one.", "The values with spin–orbit coupling rest on a further run, with no atom moved and the spins started along c. All the others leave it out.", "The hull is built from a list of measured and predicted phases of these elements, in the same method. Most of those were relaxed by a learned potential and then loosely by DFT, which in a few left the potential's cell as it was.", "The energies of the metals with a U, and of O₂, F₂ and Cl₂, each have a shift that is fitted to measured formation enthalpies.", "A label such as Ra1 counts that element's sites, in the structure's order.", "The formation energy is relative to bcc Ra, Cu's fitted energy, trigonal Te and O₂'s fitted energy.", "Nearly all the compounds of Ra from which the hull is built are copies of like elements' compounds, so a missing competing phase is likelier than usual.", "Radium has no stable isotope, so this crystal is radioactive.", "Its gap is called direct or indirect in the zone of the magnetic cell, which is twice as large as the crystal's primitive cell and folds its bands.", "In our tests on ten oxides and oxychlorides of divalent Cu, the gap in r²SCAN with a U missed measured ones by 0.4 eV on average, and was from 1.0 too narrow to 0.4 too wide.", "r²SCAN+U can choose the wrong magnetic order, or give one to a crystal that really has none."], "caution": "Some of these results are doubtful; see the notes after them.", "values": {"formation_energy_eV_per_atom": -2.029, "energy_above_hull_meV_per_atom": 0, "band_gap_eV": 1.84, "gap_is_direct": false, "least_direct_gap_eV": 1.89, "density_g_per_cm3": 8.24, "volume_Å3_per_atom": 14.9, "magnetic_order": "antiferromagnetic", "kind_of_order_is_decided_in_this_method": true, "net_moment_μB_per_formula_unit": 0.0, "formation_energy_with_spin_orbit_eV_per_atom": -2.02, "band_gap_with_spin_orbit_eV": 1.83, "dimensions_of_bonding": 3, "is_polar": false, "nearest_neighbours_Å": {"Te–O": 1.92, "Cu–O": 1.99, "Ra–O": 2.8}, "neighbours": {"Ra1 and Ra2": "12 O at 2.80 to 3.20 Å", "Cu": "6 O (4 at 1.99 to 2.05 and 2 at 2.31 to 2.52 Å) [CuO₆ octahedron, uneven bonds, angles 72 to 100°]", "Te1 and Te2": "6 O at 1.92 to 1.96 Å [TeO₆ octahedron, angles 84 to 96°]", "O1 and O2": "1 Te at 1.92 Å, 1 Cu at 2.31 to 2.52 Å and 4 Ra at 2.80 to 3.11 Å", "O3 and O4": "1 Te at 1.95 to 1.96 Å, 1 Cu at 1.99 to 2.05 Å (Te–O–Cu 87 to 175°) and 4 Ra at 2.89 to 3.20 Å"}, "shortest_distances_of_other_pairs_Å": {"Cu–Te": 2.76, "Ra–Cu": 3.5}, "lowest_mixture_of_other_formulas": [{"formula": "Ra3Te2O9", "space_group": "P6_3/mmc", "share_of_atoms": 0.467, "formation_energy_eV_per_atom": -2.196, "structure_is_by_analogy": true}, {"formula": "Ra3TeO6", "space_group": "P2_1/c", "share_of_atoms": 0.333, "formation_energy_eV_per_atom": -2.452, "structure_is_by_analogy": true}, {"formula": "CuO", "space_group": "C2/c", "share_of_atoms": 0.2, "formation_energy_eV_per_atom": -0.813, "structure_is_from": "the Materials Project"}], "energy_above_that_mixture_meV_per_atom": -24}, "structure": {"cell": {"a": 10.477, "b": 5.824, "c": 10.251, "beta": 107.71}, "sites": [["Ra", "4i", 0.1301, 0, 0.3738], ["Ra", "4i", 0.282, 0, 0.8549], ["Cu", "4i", 0.4126, 0, 0.2177], ["Te", "2a", 0, 0, 0], ["Te", "2d", 0, 0.5, 0.5], ["O", "4i", 0.1837, 0, 0.1123], ["O", "4i", 0.3668, 0, 0.594], ["O", "8j", 0.0411, 0.2387, 0.8848], ["O", "8j", 0.101, 0.2768, 0.633]], "relaxed_in": "r²SCAN+U (U = 3 eV on Cu)", "before_relaxation": {"source": "a guess, made by putting other elements into another crystal's structure, with its cell estimated from like compounds, by learned potentials and a fit to DFT's volumes", "space_group": "P-1", "cell": {"a": 5.904, "b": 5.948, "c": 10.434, "alpha": 105.77, "beta": 90.18, "gamma": 118.87}, "sites": [["Ra", "2i", 0.1214, 0.2579, 0.3765], ["Ra", "2i", 0.2949, 0.5612, 0.8499], ["Cu", "2i", 0.3894, 0.8099, 0.2102], ["Te", "1a", 0, 0, 0], ["Te", "1f", 0.5, 0, 0.5], ["O", "2i", 0.1476, 0.8007, 0.3999], ["O", "2i", 0.1598, 0.3734, 0.1181], ["O", "2i", 0.1624, 0.9163, 0.1324], ["O", "2i", 0.3098, 0.0995, 0.9104], ["O", "2i", 0.3975, 0.7396, 0.5986], ["O", "2i", 0.4069, 0.2184, 0.643]]}}, "notes_on_the_results": {"notes": ["The crystal's relaxation began in space group P-1 with 20 atoms in the primitive cell, and ended within 0.03 Å of the higher symmetry of space group C2/m.", "Through its 12 O, Ra1 shares faces with 7 Ra, 3 Cu and 4 Te, and corners with 9 Ra and 3 Cu. Through its 12 O, Ra2 shares faces with 7 Ra, 4 Cu and 3 Te, and corners with 9 Ra and 3 Te. Through its 6 O, Cu shares faces with 7 Ra and 1 Te, and corners with 3 Ra and 3 Te. Through its 6 O, Te1 shares faces with 8 Ra, and corners with 6 Cu. Through its 6 O, Te2 shares faces with 6 Ra and 2 Cu, and corners with 6 Ra.", "Another structure of this formula, one built by analogy with a form of Ba₂CuTeO₆, in space group I4/mmm, lies 37 meV per atom above the crystal.", "Occupations of the d shells' natural orbitals, out of 1 for each spin, with U = 3 eV on Cu: Cu, majority 1.00 × 3, 0.99 × 2 and minority 1.00 × 3, 0.99, 0.35.", "The electrons with a U may settle in several states, and this is the lowest that a search found in this cell."]}, "run_times": {"relaxation_and_ground_state": ["The learned potential PET-MAD, first guess at the structure, which DFT may not use (20 atoms): 17 s on 4 vCPUs (AMD EPYC).", "r²SCAN+U single point, 18 runs (spin-polarised): from 20 s (20 atoms, 32 k-points, light settings) to 6.1 min (40 atoms, 84 k-points) on 16 vCPUs (Intel Xeon), summing to 22 min.", "r²SCAN+U single point, 4 runs (20 atoms, 24 k-points, light settings): from 26 s to 2.0 min (spin-polarised) on 4 vCPUs (Intel Xeon), summing to 4.5 min.", "r²SCAN+U search for the lowest filling of the orbitals (20 atoms, 12 k-points, spin-polarised, light settings): 30 s on 4 vCPUs (Intel Xeon).", "r²SCAN+U search for the lowest filling of the orbitals (40 atoms, 6 k-points, spin-polarised, light settings): 23 s on 16 vCPUs (Intel Xeon).", "r²SCAN+U relaxation, 4 runs (spin-polarised): from 3.9 min (20 atoms, 168 k-points, 2 steps) to 11 min (20 atoms, 75 k-points, 11 steps) on 16 vCPUs (Intel Xeon), summing to 33 min.", "r²SCAN+U single point with band energies, 4 runs (40 atoms, spin-polarised): from 78 s (12 k-points, bands at 15 k-points) to 13 min (84 k-points, bands at 76 k-points) on 16 vCPUs, summing to 23 min.", "r²SCAN+U+SOC single point with band energies (40 atoms, 12 k-points, bands at 15 k-points): 8.7 min on 32 vCPUs (Intel Xeon).", "Together these used 26 vCPU-hours."]}}